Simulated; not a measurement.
{"formula": "K4Ni(N3)6·2H2O", "space_group": "P-1", "property": "Bader charges", "method": {"name": "r²SCAN, with Bader's analysis of the density", "program": "our DFT code", "known_error": "In our tests on over 100 crystals, our DFT code's and VASP's mean charges of an element differed by 0.01 e in the median, and by about 0.3 e at most, in perchlorates, where our DFT code's match a calculation with all the electrons."}, "notes": ["Sites are numbered by element in the order of the structure's list, and are given only where an element's atoms differ by 0.05 e or more.", "A Bader charge is not an oxidation state: in a salt it's usually smaller, and in an alloy it also counts how the atoms share the space.", "Our own script averages the atoms' charges, and gives any maximum of the density on a bond between two like atoms of a non-metal or metalloid to those atoms.", "The remaining notes are on the crystal's structure and ground state.", "r²SCAN makes azides too stable beside N₂. So an azide can seem stable though the real one would release energy by giving off N₂.", "r²SCAN can choose the wrong magnetic order, or give one to a crystal that really has none."], "caution": "The crystal's structure or ground state is in some doubt; see the notes after the results.", "structure": {"cell": {"a": 6.457, "b": 11.038, "c": 11.203, "alpha": 79.82, "beta": 89.09, "gamma": 83.57}, "sites": [["K", "2i", 0.1618, 0.01, 0.364], ["K", "2i", 0.2167, 0.9886, 0.8694], ["K", "2i", 0.2304, 0.5929, 0.0684], ["K", "2i", 0.2631, 0.4138, 0.429], ["Ni", "2i", 0.265, 0.4954, 0.7473], ["O", "2i", 0.2312, 0.9965, 0.1182], ["O", "2i", 0.2632, 0.0014, 0.6088], ["N", "2i", 0.0078, 0.6916, 0.8217], ["N", "2i", 0.0125, 0.4032, 0.2105], ["N", "2i", 0.0297, 0.7833, 0.8547], ["N", "2i", 0.0306, 0.2995, 0.7217], ["N", "2i", 0.019, 0.7903, 0.22], ["N", "2i", 0.0463, 0.7855, 0.5313], ["N", "2i", 0.0791, 0.3922, 0.6627], ["N", "2i", 0.1687, 0.6993, 0.5556], ["N", "2i", 0.2452, 0.3793, 0.9217], ["N", "2i", 0.2921, 0.6103, 0.5797], ["N", "2i", 0.3462, 0.2828, 0.9469], ["N", "2i", 0.4489, 0.1872, 0.9726], ["N", "2i", 0.4496, 0.6071, 0.8297], ["N", "2i", 0.4581, 0.2032, 0.276], ["N", "2i", 0.464, 0.6174, 0.2868], ["N", "2i", 0.4795, 0.7138, 0.3161], ["N", "2i", 0.4942, 0.703, 0.7764], ["N", "2i", 0.4924, 0.8088, 0.3454], ["H", "2i", 0.3061, 0.0673, 0.0869], ["H", "2i", 0.3356, 0.073, 0.6141], ["H", "2i", 0.3293, 0.9228, 0.1218], ["H", "2i", 0.3612, 0.9285, 0.6376]], "relaxed_in": "r²SCAN", "starting_structure": "a calculated one from the Materials Cloud three-dimensional crystals database, as copied in the data set Massive Atomic Diversity"}, "values": {"mean_charges_e": {"K": 0.88, "Ni": 1.23, "O": -1.24, "N": -0.26, "H": 0.61}, "charges_of_unlike_sites_e": {"N1": -0.24, "N2": -0.34, "N3": -0.2, "N4": -0.24, "N5": -0.19, "N6": -0.19, "N7": -0.35, "N8": -0.23, "N9": -0.29, "N10": -0.35, "N11": -0.22, "N12": -0.29, "N13": -0.33, "N14": -0.24, "N15": -0.33, "N16": -0.22, "N17": -0.22, "N18": -0.24}, "mean_basin_volumes_Å3": {"K": 20.0, "Ni": 9.2, "O": 18.7, "N": 14.1, "H": 2.2}}, "ground_state": {"method": "r²SCAN", "program": "our DFT code", "energy_above_hull_meV_per_atom": 188, "magnetic_order": "antiferromagnetic", "kind_of_order_is_decided_in_this_method": false}, "notes_on_the_results": {"notes": ["The remaining notes are on the crystal's structure and ground state.", "The magnetic order is undecided, since the lowest states are too close to rank with confidence.", "The gap depends on the order: in r²SCAN and on the same k-points, another state, with a net moment of 2.0 μB per formula unit, has a gap that is 0.05 eV narrower.", "Without a U, the gap in r²SCAN of a compound with moments on an open d shell can be several times too narrow."]}, "run_times": {"this_property": ["Our DFT code, r²SCAN single point with Bader charges (58 atoms, 54 k-points, spin-polarised): 4.5 min on 16 vCPUs (AMD EPYC)."]}}